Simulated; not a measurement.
{"step": "chd* → cyclo[CH2CHCHCHCHCH]* + H*", "covered_by": "F*, 12 in the cell, or 11.6 a nm²", "abbreviations": {"chd": "1,3-cyclohexadiene, C6H8"}, "face": "Ir(111)", "about": "Part of a network of reactions for the thermal atomic layer deposition of Ir on itself. The slab was cut from the crystal at rev-vdW-DF2's lattice (a = 3.859 Å), and is 11.1 Å thick, with its lowest 67% of atoms held. In rev-vdW-DF2's tests of this slab with Cl, CO and an adatom, a finer k-mesh than the energies' moved an energy of adsorption by up to 0.02 eV (1.0%), a wider cell (where the site was the same) by 0.05 eV (2.3%), and more held layers by 0.06 eV (2.9%), where the percentages are of those energies' mean size.", "method": "Plane-wave PAW DFT in our DFT code. rev-vdW-DF2 made the structures and vibrations, from starts that learned potentials proposed, and r²SCAN+rVV10, optB88-vdW and RPBE are single points on those structures. optB88-vdW is close kin to rev-vdW-DF2, so their agreement shows little. RPBE has no dispersion, so it binds large fragments too weakly, to the slab and to each other. A star marks what is adsorbed. Energies are electronic, with no zero-point energy unless they say so. PET-MAD ran with D3 dispersion. The slab is Ir96, with its lowest 64 atoms held, in a cell of 1.03 nm² by 30 Å, with a dipole correction. Its k-mesh is 2×2 shifted for structures and 3×3 shifted for energies, which are extrapolated from a Gaussian smearing of 0.2 eV. Each energy had a search for lower electronic states. rev-vdW-DF2's also tested for a magnet, and the other methods have spin only where it found one. In a bond or a structure the slab's atoms are marked (s) and the layer's (l), and z is from the slab's highest atom under the layer alone. Atoms count as bonded within 1.22 times the sum of their covalent radii plus 0.1 Å, and hollows of different stacking aren't told apart. Wavenumbers are with the slab held still, so by the reduced mass the stretch of a bond to one of its atoms is too low, by up to about half where that atom is much the lighter. The layer is held still too, so the stretch of a heavy atom's bond to one of its light atoms can be several times too low. The layer's copies are spectators, and whatever the equation names is added to them. Every structure has that same count, which stay whole on the slab but are arranged anew, and its energy is taken against the layer alone, as its own search arranged it, which needn't be the lowest way. What is added can squeeze the spectators into the rest of a small cell, which can cost more than on a wide face at this coverage. Only a metal atom that is added, bare or in a complex, may bond to spectators, and not if one of its ligands is their like. Any other bond to one counts as another species, and so as another step. Whether such a layer would form, or last at a process's temperature, isn't tested here. Each reactant and product is at its lowest found, in a cell of its own with the whole layer.", "the_layer_alone_in_rev-vdW-DF2": {"copies_by_their_bonds": {"F to 1 Ir": 12}}, "search": "The learned potential PET-MAD began 18 scans and 40 guesses with the bonds half made, tried tops in 64 further arrangements of the spectators, and refined the lowest. DFT tried 2 of its lowest paths, and a lower one may exist. Moves between sites, of the spectators too, are taken to be faster than the step.", "known_errors": ["Against 15 barriers of small molecules on Ru, Rh, Ir and NiAl, derived from measurements (three are those of functionals that match molecular beams, one of them RPBE), the mean absolute error was 0.41 eV (46% of the mean size) in rev-vdW-DF2, 0.50 (55%) in r²SCAN+rVV10, 0.35 (39%) in optB88-vdW and 0.16 (18%) in RPBE. On average rev-vdW-DF2 put the 7 from the gas 0.56 eV (77%) too low, the 5 splittings on the surface 0.29 eV (31%) too low and the 3 recombinations 0.28 eV (22%) too high. In rev-vdW-DF2, 29 differences between them of over 0.2 eV (0.87 on average) were 58% off, and 86% had the right sign. So rev-vdW-DF2 missed our pass mark (0.2 eV and 25%, with differences under 50% off and 85% right in sign). RPBE met it. Trends between faces are barely tested. No measured case had a halogen, a precursor or a large ligand, or was on Mo or a silicide.", "That check is of clean faces. Among spectators only two values were checked, water's binding among O on Ru and CO's barrier to burning among O on Rh (with 0.44 of a layer, against the measured 0.5), and the mean absolute error was 0.18 eV (20% of the mean size) in rev-vdW-DF2, 0.33 (37%) in r²SCAN+rVV10, 0.18 (21%) in optB88-vdW and 0.27 (30%) in RPBE. These are too few for a pass.", "A lower arrangement may exist. A fragment that is no step's reactant has seldom had such a start.", "Of 161 random states and tops on covered faces, a search twice as long from another seed found one lower by over 0.1 eV for 29 (18%), by 1.12 eV at most, and only a higher one for 25. It found one for 1 of the 2 that had none.", "In 14 random cases with no spin in the narrower cells, VASP's r²SCAN+rVV10 gave the saddles' heights over their two ends within 0.008 eV of this program's on average (1.0% of their mean size), and 0.04 eV at worst."], "outcome": "The top is a saddle that was converged on DFT's forces, with a negative curvature along its mode. DFT relaxations from its two sides gave the structures before and after it. Those could stop at 0.05 eV/Å, so either may be a shelf and no true minimum.", "top_above_the_reactants_eV": {"covered": {"rev-vdW-DF2": 0.37, "r²SCAN+rVV10": 0.36, "optB88-vdW": 0.45, "RPBE": 0.52, "range": "0.16 eV, 38% of their mean size (0.09 eV without RPBE)"}, "clean": {"rev-vdW-DF2": 0.44, "r²SCAN+rVV10": 0.4, "optB88-vdW": 0.53, "RPBE": 0.56}}, "top_above_the_free_molecule_eV": {"covered": {"rev-vdW-DF2": -2.71, "r²SCAN+rVV10": -3.42, "optB88-vdW": -2.56, "RPBE": -0.07, "range": "3.35 eV, 153% of their mean size (0.86 eV without RPBE)", "signs": "agree"}, "clean": {"rev-vdW-DF2": -2.09, "r²SCAN+rVV10": -2.56, "optB88-vdW": -1.85, "RPBE": -0.25}}, "rise_of_the_top_from_the_clean_face_eV": {"rev-vdW-DF2": -0.62, "r²SCAN+rVV10": -0.86, "optB88-vdW": -0.7, "RPBE": 0.18, "range": "1.04 eV, 176% of their mean size (0.24 eV without RPBE)", "signs": "differ, but only by RPBE's"}, "rates": {"about": "By transition-state theory, at kT/h over the highest in free energy of the top and the two sides, with no tunnelling, diffusion or count of equivalent paths. Where two fragments meet, a constant is per site, and is to be multiplied by both coverages. The adsorbate's atoms vibrate harmonically on a rigid slab, with imaginary modes and those under 50 cm⁻¹ raised to that, which understates the entropy of what is loosely bound. They leave out the layer's own vibrations and the entropy of its arrangements. The products apart have no energy here, so no rise to them is counted.", "°C": [200, 300, 400], "forward": {"rev-vdW-DF2_zero_point_change_to_the_top_eV": -0.08, "rev-vdW-DF2_prefactor_over_the_top_at_300_°C_per_s": "6.2e+12", "log10_rate_constant_per_s": {"rev-vdW-DF2": [9.6, 10.2, 10.7], "r²SCAN+rVV10": [9.7, 10.3, 10.7], "optB88-vdW": [8.7, 9.5, 10.0], "RPBE": [8.0, 8.9, 9.5], "range": [1.7, 1.4, 1.2], "range_without_RPBE": [1.0, 0.8, 0.7]}}, "from_the_gas": {"about": "Of an ideal gas that is trapped at every collision, and then either leaves or takes this step, on 15 sites a nm². It assumes a free way to where the path begins, which may be a ready hole in the layer, so the real chance may be orders of magnitude lower.", "collisions_per_site_and_s_at_10_Pa": [9000.0, 8200.0, 7600.0], "log10_chance_per_collision_if_the_way_in_is_free": {"rev-vdW-DF2": [0.0, 0.0, 0.0], "r²SCAN+rVV10": [0.0, 0.0, 0.0], "optB88-vdW": [0.0, 0.0, 0.0], "RPBE": [-5.4, -5.5, -5.5], "range": [5.4, 5.5, 5.5], "range_without_RPBE": [0.0, 0.0, 0.0]}}}, "in_rev-vdW-DF2": {"apart": {"chd*": "C to 1 Ir (×4); H to 1 Ir", "H*": "H to 1 Ir"}, "along_the_path": {"before": {"eV_against_the_top_on_the_structures_mesh": -0.33, "parting_C7–H8_Å": 1.17, "bonded": "C to 1 Ir (×4); H to 1 Ir"}, "top": {"eV_against_the_top_on_the_structures_mesh": 0.0, "parting_C7–H8_Å": 1.62, "bonded": "C to 1 Ir (×5); H to 1 Ir"}, "after": {"eV_against_the_top_on_the_structures_mesh": -0.03, "parting_C7–H8_Å": 1.91, "bonded": "C to 1 Ir (×5); H to 1 Ir"}}, "at_the_top": {"bonds_to_the_slab_Å": {"C1–Ir(s)": [2.27], "C3–Ir(s)": [2.23], "C5–Ir(s)": [2.19], "C7–Ir(s)": [2.31], "H8–Ir(s)": [1.61], "C13–Ir(s)": [2.24]}, "own_bonds_Å": {"C1–C3": 1.46, "C3–C5": 1.41, "C5–C7": 1.49, "C7–C10": 1.51, "C1–C13": 1.43, "C10–C13": 1.51}, "bader_charge_e": 0.71, "bader_charges_e": {"C1": -0.13, "C3": -0.11, "C5": -0.07, "C7": -0.07, "C10": 0.05, "C13": -0.07}, "work_function_eV": {"the_layer_alone": 8.29, "with_it": 6.62}, "wavenumbers_cm-1": "456i 138 206 235 281 319 356 387 475 509 537 576 601 809 855 884 906 934 937 963 1007 1028 1045 1106 1130 1151 1170 1258 1296 1332 1360 1373 1408 1441 2067 2861 2980 2998 3047 3073 3088 3097", "to_the_nearest_spectators_Å": ["H4–F(l) 1.80", "H14–F(l) 1.90", "H12–F(l) 1.92"], "structure_Å": "C1 0.00 0.00 2.09; H2 0.35 1.03 2.26; C3 -1.43 -0.27 2.15; H4 -2.10 0.54 2.47; C5 -1.91 -1.60 2.18; H6 -2.94 -1.74 2.49; C7 -0.97 -2.74 2.35; H8 -0.32 -3.98 1.54; H9 -1.48 -3.59 2.83; C10 0.28 -2.29 3.06; H11 -0.03 -1.96 4.08; H12 1.00 -3.09 3.20; C13 0.89 -1.08 2.39; H14 1.92 -0.83 2.66; Ir(s) 0.77 -0.92 0.16; Ir(s) -1.98 -0.93 0.09; Ir(s) -0.61 -3.26 0.13; F(l) -3.47 1.54 1.88; F(l) 3.65 -0.95 1.89; F(l) 2.35 -3.43 1.87"}}, "doubts": ["The barrier to getting through the layer from the gas has no estimate here, and may be what limits this step."], "run_times": ["a search for a fragment's layers with the learned potential PET-MAD (118 atoms): 2,085 s on 16 vCPUs (AMD EPYC).", "anneals by molecular dynamics, and relaxations with a learned potential, and not DFT (108 atoms): 127 s on one shared H100.", "relaxations with a learned potential, and not DFT (108 atoms): 1 s on one shared H100.", "rev-vdW-DF2 relaxation of a slab in our DFT code, 4 runs (108 atoms): 71 to 156 s each on 16 vCPUs (AMD EPYC).", "rev-vdW-DF2 single point on a slab in our DFT code, with a search for lower electronic states, 4 runs (108 to 122 atoms): 86 to 1,017 s each on 16 vCPUs (AMD EPYC, Intel Xeon).", "a search for a fragment's poses with the learned potential PET-MAD (110 atoms): 284 s on 16 vCPUs (AMD EPYC).", "a search for a step's saddles with the learned potential PET-MAD, 2 runs (110 to 122 atoms): 850 to 2,430 s each on 16 vCPUs (AMD EPYC, Intel Xeon).", "a search for a fragment's poses among spectators with the learned potential PET-MAD (122 atoms): 554 s on 16 vCPUs (Intel Xeon).", "rev-vdW-DF2 search for a saddle and its ends in our DFT code, with the learned potential PET-MAD choosing the steps (122 atoms): 2,353 s on 16 vCPUs (Intel Xeon).", "r²SCAN+rVV10 single point on a slab in our DFT code, with a search for lower electronic states, 2 runs (108 to 122 atoms): 446 to 534 s each on 16 vCPUs (Intel Xeon).", "optB88-vdW single point on a slab in our DFT code, with a search for lower electronic states, 2 runs (108 to 122 atoms): 90 to 103 s each on 16 vCPUs (AMD EPYC).", "RPBE single point on a slab in our DFT code, with a search for lower electronic states, 2 runs (108 to 122 atoms): 83 to 256 s each on 16 vCPUs (AMD EPYC, Intel Xeon).", "rev-vdW-DF2 force constants of an adsorbate by finite differences in our DFT code, 3 runs (122 atoms): 841 to 1,938 s each on 16 vCPUs (AMD EPYC, Intel Xeon)."]}